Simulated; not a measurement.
{"property": "hyperfine couplings of a paramagnetic defect, as ESR and ENDOR would see them", "host": "bulk hexagonal BN", "formula": "BN", "defect": "a vacancy of N next to an interstitial H", "symbol": "v_N–H_i", "charge": 1, "spin_S": "1/2", "method": "Every coupling is calculated by DFT, and not measured, in the plane-wave PAW program VASP 6.6.1 (a patched build), with the tensors as in Szász, Hornos, Marsman and Gali (Phys. Rev. B 88, 075202). Each is under its method's name: the screened hybrid HSE06; DD-PBE0, an unscreened hybrid with a share of 1/ε∞ = 0.262 of exact exchange (with ε∞ from r²SCAN in our DFT code); the meta-GGA r²SCAN; or the GGA PBEsol. With less exact exchange a trapped carrier tends to spread further. The cell has 168 sites, on the measured lattice (Wyckoff, Crystal Structures, volume 1, 1963), with the Γ point alone, a cutoff of 400 eV and the PAW files B, H and N. The starting structure and the spin came from an earlier search over sites, shapes and spins, in r²SCAN and HSE06 in our DFT code. HSE06 relaxed it at that spin, aiming at forces under 0.05 eV/Å. Each method was then made self-consistent at that one structure and spin, from HSE06's orbitals. The contact term includes VASP's perturbative term for the core's polarisation at B and N, which VASP finds with a GGA's potential in every method. The calculation is scalar-relativistic, with no spin–orbit coupling, and so has no g shift and no orbital term. It has no vibrations either. Nuclear spins, moments and abundances are from EasySpin's table, after Stone (IAEA INDC(NDS)-0658 and 0650).", "lab_check": "For nuclei other than transition-metal guests' own, the method passed its check against 73 measured couplings of 45 centres: HSE06's median error in a coupling's size was 7%, with 65 within 30%. DD-PBE0's was 7%, r²SCAN's 10% and PBEsol's 19%. HSE06's median error in 16 measured quadrupole couplings' sizes was 8%, and 58 of 71 centres had the point group of their source's model. Signs weren't checked, and many of the measured values were read from abstracts or from others' tables. Another 8 measured centres have no finished calculation.", "known_error": "In tests in HSE06 on a few centres, the largest coupling of the atom with the most spin changed by up to 7% in a cell twice as large (5 centres, in SiC, AlN, Si₃N₄ and HfO₂), by up to 3% with a higher cutoff and finer grids (9 centres), and by under 1% when relaxed further (10). In the first two of those tests, weaker couplings changed by up to 11% and 6%. All of those were at the Γ point. For five more centres in smaller cells of InGaZnO₄, In₂O₃ and ZnO, three of them at a mean-value point, the higher cutoff and finer grids changed none by over 4%. In narrower gaps the spin reaches further, and the errors are larger: for Se⁺ in Si, in PBEsol, 512 sites on a mesh changed the nearest Si's coupling by about 20%, and a weaker one by over a factor of two. Each PAW file was tested on a few small radicals or free ions, against all-electron X2C in PySCF in the same functional, with the coupling's operator by our own code. Each isotope below has VASP's error in a for the worst test with s-like spin, and for the worst with pure p or d spin, whose a comes from polarisation alone, where there was such a test. Those errors are percentages of the all-electron HSE06 value, and a positive one lies on the side away from zero. With p or d spin, much of r²SCAN's and PBEsol's difference from HSE06 in a is this error in the core's treatment, so b and the atoms' spins compare the functionals more fairly. The field gradients weren't tested in that way. Quadrupole couplings of B, Zn, Ga, Ge and In may be somewhat off. Searching 61 defects again, with three times the random moves, found a lower state at 7 of their 183 stable charges (4%).", "definitions": "Couplings are for H = S·A·I, with the state's whole spin S, and include the sign of the isotope's magnetic moment. The isotropic part a is the contact term. The axial part b is half of the dipolar principal value of largest size, so an axial tensor has a + 2b along its axis and a − b across it. At g = 2, 28.0 MHz splits a line by 1 mT. Vzz is the electric field gradient's principal value of largest size, and η is |Vxx − Vyy|/|Vzz|. In the methods other than HSE06, b and Vzz are from the principal values whose axes lie nearest to HSE06's. An atom's spin is the net spin, in electrons, of all the space that is nearer to it than to any other atom, so a vacancy's is shared among its neighbours. The parts by angular momentum are those within its PAW sphere, which misses much of a diffuse orbital and can take in some of a neighbour's. Places are in Å from the defect's middle. They and the axes are in the Cartesian frame of the primitive cell below. A small v is a vacancy.", "notes": ["In the search this charge was never the lowest, at any Fermi level in the gap, so it would be seen only out of equilibrium, as after light or irradiation."], "structure_in_HSE06": {"in_words": "One H lies between the sites, with 1 B at 1.22 Å. A 3-fold site of N is empty, 0.96 Å from the H.", "atoms_as_element_x_y_z_spin": ["H 0.20 0.12 0.42 0.13", "B 1.17 0.67 -0.08 0.06", "B -1.56 0.60 -0.56 0.31", "B -0.25 -1.67 -0.57 0.31"]}, "spin_on_all_atoms_by_element": {"HSE06": {"B": 0.74, "H": 0.13, "N": 0.13}, "DD-PBE0": {"B": 0.74, "H": 0.13, "N": 0.13}, "r²SCAN": {"B": 0.74, "H": 0.12, "N": 0.14}, "PBEsol": {"B": 0.72, "H": 0.13, "N": 0.15}}, "isotopes": {"¹H": {"I": "1/2", "γ/2π_MHz/T": 42.577, "natural_abundance_percent": 99.9885, "tests_on_radicals": {"with s-like spin": {"all_electron_a_in_HSE06_MHz": 1440, "VASP's_error_percent": {"HSE06": 0, "r²SCAN": 1, "PBEsol": 0}}}}, "¹¹B": {"I": "3/2", "γ/2π_MHz/T": 13.663, "Q_barn": 0.04059, "natural_abundance_percent": 80.1, "tests_on_radicals": {"with s-like spin": {"all_electron_a_in_HSE06_MHz": 375, "VASP's_error_percent": {"HSE06": 1, "r²SCAN": 2, "PBEsol": 4}}, "with pure p spin": {"all_electron_a_in_HSE06_MHz": -22.0, "VASP's_error_percent": {"HSE06": 99, "r²SCAN": -81, "PBEsol": 5}}, "VASP's_error_in_b_in_HSE06_percent": 2}}, "¹⁴N": {"I": "1", "γ/2π_MHz/T": 3.078, "Q_barn": 0.02044, "natural_abundance_percent": 99.632, "tests_on_radicals": {"with s-like spin": {"all_electron_a_in_HSE06_MHz": 127, "VASP's_error_percent": {"HSE06": 2, "r²SCAN": 13, "PBEsol": 5}}, "with pure p spin": {"all_electron_a_in_HSE06_MHz": 26.2, "VASP's_error_percent": {"HSE06": 6, "r²SCAN": 67, "PBEsol": 22}}, "VASP's_error_in_b_in_HSE06_percent": 3}}}, "about_the_shells": "No symmetry was imposed on the runs. The approximate point group has those of the crystal's operations that keep the nearby atoms within 0.07 Å (0.2 Å in a flexible network, if its bonds match), and the main spins and their couplings within 15%, in HSE06 or on a mesh if one was run. Spins and tensors are averaged over it, since the supercell and its k-point often have less symmetry than the defect. Where they split like nuclei by more than that, the group found is too low. A shell is the nuclei of one element that lie about as far from the defect's middle and whose principal values match within about 5% of the largest, by symmetry or by chance. Its values are their mean, and its place, neighbours and axis are those of one of them. Only the defect's own atoms, those with the most spin and the most strongly coupled are given, and none that lies nearly as close to the defect's image in the next cell. The values are for one frozen structure, whose spin can be gathered on fewer atoms than ESR finds. A real centre that hops or tunnels between like distortions shows their average, and one on another of the host's sites may differ.", "approximate_point_group": "Cs", "shells": [{"nucleus": "¹H", "count": 1, "role": "the defect's own", "place_Å": "0.20 0.12 0.42", "from_the_nearest_atom_with_the_most_spin_Å": 2.07, "neighbours": "1 B at 1.22 Å", "spin_on_each_atom": {"HSE06": 0.128, "DD-PBE0": 0.128, "r²SCAN": 0.123, "PBEsol": 0.132}, "spin_in_its_sphere_in_HSE06": {"s": 0.042, "p": 0.007}, "isotropic_a_MHz": {"HSE06": 163, "DD-PBE0": 162, "r²SCAN": 173, "PBEsol": 174}, "axial_b_MHz": {"HSE06": 13.5, "DD-PBE0": 13.5, "r²SCAN": 13.7, "PBEsol": 12.3}, "principal_values_in_HSE06_MHz": [190, 151, 147], "axis_of_b_in_HSE06": "0.85 0.49 0.21"}, {"nucleus": "¹¹B", "count": 2, "role": "the one with the most spin in HSE06", "place_Å": "-0.25 -1.67 -0.57", "neighbours": "2 N at 1.39 to 1.40 Å", "spin_on_each_atom": {"HSE06": 0.309, "DD-PBE0": 0.309, "r²SCAN": 0.307, "PBEsol": 0.289}, "spin_in_its_sphere_in_HSE06": {"s": 0.034, "p": 0.13}, "isotropic_a_MHz": {"HSE06": 149, "DD-PBE0": 148, "r²SCAN": 170, "PBEsol": 144}, "core's_part_of_a_in_HSE06_MHz": -19.1, "axial_b_MHz": {"HSE06": 17.7, "DD-PBE0": 17.7, "r²SCAN": 18.3, "PBEsol": 16.5}, "principal_values_in_HSE06_MHz": [184, 132, 130], "axis_of_b_in_HSE06": "-0.05 0.98 -0.21", "quadrupole_coupling_eQVzz/h_MHz": {"HSE06": -4.17, "DD-PBE0": -4.2, "r²SCAN": -4.16, "PBEsol": -3.85}, "η_in_HSE06": 0.35}, {"nucleus": "¹¹B", "count": 1, "place_Å": "1.17 0.67 -0.08", "from_the_nearest_atom_with_the_most_spin_Å": 2.77, "neighbours": "1 H at 1.22 Å and 2 N at 1.42 Å", "spin_on_each_atom": {"HSE06": 0.058, "DD-PBE0": 0.058, "r²SCAN": 0.058, "PBEsol": 0.062}, "spin_in_its_sphere_in_HSE06": {"s": 0.018, "p": 0.053}, "isotropic_a_MHz": {"HSE06": 84.2, "DD-PBE0": 84.6, "r²SCAN": 88.3, "PBEsol": 80.3}, "core's_part_of_a_in_HSE06_MHz": -6.79, "axial_b_MHz": {"HSE06": 9.18, "DD-PBE0": 9.21, "r²SCAN": 9.58, "PBEsol": 8.94}, "principal_values_in_HSE06_MHz": [103, 75.2, 74.8], "axis_of_b_in_HSE06": "0.67 0.39 -0.63", "quadrupole_coupling_eQVzz/h_MHz": {"HSE06": 4.1, "DD-PBE0": 4.12, "r²SCAN": 4.11, "PBEsol": 3.81}, "η_in_HSE06": 0.26}, {"nucleus": "¹¹B", "count": 1, "place_Å": "-2.75 -1.60 -0.48", "from_the_nearest_atom_with_the_most_spin_Å": 2.5, "neighbours": "3 N at 1.42 to 1.45 Å", "spin_on_each_atom": {"HSE06": 0.007, "DD-PBE0": 0.007, "r²SCAN": 0.007, "PBEsol": 0.007}, "spin_in_its_sphere_in_HSE06": {"s": 0.005, "p": 0.003}, "isotropic_a_MHz": {"HSE06": 24.1, "DD-PBE0": 24.2, "r²SCAN": 23.8, "PBEsol": 24.0}, "core's_part_of_a_in_HSE06_MHz": 0.33, "axial_b_MHz": {"HSE06": 1.58, "DD-PBE0": 1.59, "r²SCAN": 1.65, "PBEsol": 1.48}, "principal_values_in_HSE06_MHz": [27.3, 22.8, 22.3], "axis_of_b_in_HSE06": "0.85 0.49 -0.21", "quadrupole_coupling_eQVzz/h_MHz": {"HSE06": 3.73, "DD-PBE0": 3.75, "r²SCAN": 3.76, "PBEsol": 3.46}, "η_in_HSE06": 0.24}, {"nucleus": "¹¹B", "count": 2, "place_Å": "-1.47 -3.77 -0.45", "from_the_nearest_atom_with_the_most_spin_Å": 2.43, "neighbours": "3 N at 1.43 to 1.47 Å", "spin_on_each_atom": {"HSE06": 0.011, "DD-PBE0": 0.011, "r²SCAN": 0.011, "PBEsol": 0.011}, "spin_in_its_sphere_in_HSE06": {"s": 0.003, "p": 0.008}, "isotropic_a_MHz": {"HSE06": 12.0, "DD-PBE0": 12.0, "r²SCAN": 12.7, "PBEsol": 10.9}, "core's_part_of_a_in_HSE06_MHz": -1.08, "axial_b_MHz": {"HSE06": 1.57, "DD-PBE0": 1.57, "r²SCAN": 1.59, "PBEsol": 1.52}, "principal_values_in_HSE06_MHz": [15.1, 10.5, 10.3], "axis_of_b_in_HSE06": "-0.02 1.00 0.05", "quadrupole_coupling_eQVzz/h_MHz": {"HSE06": 3.63, "DD-PBE0": 3.65, "r²SCAN": 3.66, "PBEsol": 3.36}, "η_in_HSE06": 0.27}, {"nucleus": "¹⁴N", "count": 2, "place_Å": "-1.49 -2.31 -0.49", "from_the_nearest_atom_with_the_most_spin_Å": 1.39, "neighbours": "3 B at 1.39 to 1.47 Å", "spin_on_each_atom": {"HSE06": 0.025, "DD-PBE0": 0.025, "r²SCAN": 0.025, "PBEsol": 0.024}, "spin_in_its_sphere_in_HSE06": {"s": 0.003, "p": 0.015}, "isotropic_a_MHz": {"HSE06": 9.52, "DD-PBE0": 9.59, "r²SCAN": 10.5, "PBEsol": 8.03}, "core's_part_of_a_in_HSE06_MHz": -1.05, "axial_b_MHz": {"HSE06": 2.04, "DD-PBE0": 2.05, "r²SCAN": 2.06, "PBEsol": 1.95}, "principal_values_in_HSE06_MHz": [13.6, 7.96, 6.99], "axis_of_b_in_HSE06": "0.55 0.81 -0.23", "quadrupole_coupling_eQVzz/h_MHz": {"HSE06": 0.43, "DD-PBE0": 0.44, "r²SCAN": 0.43, "PBEsol": 0.32}, "η_in_HSE06": 0.7}, {"nucleus": "¹¹B", "count": 2, "place_Å": "1.04 -3.73 -0.45", "from_the_nearest_atom_with_the_most_spin_Å": 2.43, "neighbours": "3 N at 1.44 to 1.49 Å", "spin_on_each_atom": {"HSE06": 0.006, "DD-PBE0": 0.006, "r²SCAN": 0.006, "PBEsol": 0.006}, "spin_in_its_sphere_in_HSE06": {"s": 0.001, "p": 0.004}, "isotropic_a_MHz": {"HSE06": 6.62, "DD-PBE0": 6.63, "r²SCAN": 7.1, "PBEsol": 6.1}, "core's_part_of_a_in_HSE06_MHz": -0.62, "axial_b_MHz": {"HSE06": 0.89, "DD-PBE0": 0.89, "r²SCAN": 0.88, "PBEsol": 0.89}, "principal_values_in_HSE06_MHz": [8.41, 5.91, 5.55], "axis_of_b_in_HSE06": "-0.10 0.99 0.11", "quadrupole_coupling_eQVzz/h_MHz": {"HSE06": 3.57, "DD-PBE0": 3.59, "r²SCAN": 3.59, "PBEsol": 3.29}, "η_in_HSE06": 0.27}, {"nucleus": "¹⁴N", "count": 2, "place_Å": "2.33 -0.10 -0.32", "from_the_nearest_atom_with_the_most_spin_Å": 3.04, "neighbours": "3 B at 1.42 to 1.45 Å", "spin_on_each_atom": {"HSE06": 0.015, "DD-PBE0": 0.015, "r²SCAN": 0.016, "PBEsol": 0.018}, "spin_in_its_sphere_in_HSE06": {"s": 0.001, "p": 0.01}, "isotropic_a_MHz": {"HSE06": 2.56, "DD-PBE0": 2.54, "r²SCAN": 3.11, "PBEsol": 2.42}, "core's_part_of_a_in_HSE06_MHz": -0.79, "axial_b_MHz": {"HSE06": 0.97, "DD-PBE0": 0.96, "r²SCAN": 1.07, "PBEsol": 1.09}, "principal_values_in_HSE06_MHz": [4.49, 1.7, 1.48], "axis_of_b_in_HSE06": "-0.46 -0.15 0.88", "quadrupole_coupling_eQVzz/h_MHz": {"HSE06": -0.39, "DD-PBE0": -0.4, "r²SCAN": -0.38, "PBEsol": -0.36}, "η_in_HSE06": 0.82}], "agreement_between_methods": {"about": "Each is against HSE06. The overlap is 1 − Σ|s − s′|/Σ(|s| + |s′|) over all atoms, and is 1 where their spins are the same. The counts and the mean are over the shells above that have a principal value of 5 MHz or more in HSE06, and the mean is of the changes' sizes, in the principal value whose axis lies nearest to that of HSE06's largest. DD-PBE0 has nearly HSE06's share of exact exchange in this host, so their agreement is little test.", "DD-PBE0": {"overlap_of_the_atoms'_spins": 1.0, "shells_with_the_same_sign_of_a": "7 of 7", "same_strongest_shell": true, "mean_change_in_the_largest_principal_value_percent": 0}, "r²SCAN": {"overlap_of_the_atoms'_spins": 0.99, "shells_with_the_same_sign_of_a": "7 of 7", "same_strongest_shell": false, "mean_change_in_the_largest_principal_value_percent": 6}, "PBEsol": {"overlap_of_the_atoms'_spins": 0.96, "shells_with_the_same_sign_of_a": "7 of 7", "same_strongest_shell": true, "mean_change_in_the_largest_principal_value_percent": 6}}, "host_crystal": {"space_group": "P6_3/mmc", "primitive_cell_Å": ["2.5040 0.0000 0.0000", "-1.2520 2.1685 0.0000", "0.0000 0.0000 6.6610"], "supercell_matrix": [[-2, 3, -1], [-2, 3, 1], [5, 3, -1]], "nearest_image_Å": 12.8}, "run_times": ["a rough start in PBEsol or PBEsol+U, an HSE06 relaxation, and the couplings in HSE06 and then in the three other methods, in VASP (168 atoms): 1,577 s on 16 vCPUs (AMD EPYC)."]}